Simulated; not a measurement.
{"formula": "Sn3TeSeS", "space_group": "P2_1/m", "property": "Seebeck coefficient against doping and temperature", "of": {"carriers": "holes"}, "method": {"name": "Boltzmann equation at a constant relaxation time, on r²SCAN's bands with spin–orbit coupling and without rVV10", "program": "The DFT code and BoltzTraP2 26.3.1", "known_error": "In our tests on 18 doped crystals with gaps under 1 eV in r²SCAN, it missed 76 measured coefficients by 24 μV/K in the median, and nine in ten by under 100. Our checks add no k-points between the lines that a note describes, so a value can occasionally be off by several times what they show, above all where many bands cross near an edge, as in a supercell."}, "notes": ["The undoped values hang on the gap, and the coefficient above all on the assumption that electrons and holes have the same relaxation time. At 300 K they hold only for a perfect crystal, since a real one's defects can outnumber so few carriers.", "Each mass is that of one parabolic band with as many holes and the same conductivity or Seebeck coefficient. Those are of the holes alone, and count the undoped crystal's own among them.", "The values without an axis are for grains of all orientations side by side. In so low a symmetry the axes are the conductivity's principal ones, which are found anew at each doping and temperature.", "While one sign of carrier conducts, the coefficient depends on how the relaxation time changes with energy, and not on its length. The second set of values has scattering in proportion to the density of states, which in doped crystals missed measurements by more, nearly always falling short, and sometimes had the wrong sign.", "The highest power factor is sought among the dopings of 10¹⁷ to 10²¹ per cm³ that give the coefficient the carriers' own sign, and leave the Fermi level within 0.5 eV of the gap.", "Doping only moves the Fermi level in the static crystal's bands, which is crude at 10²¹ per cm³. Phonon drag and polarons are left out, and whether the crystal can be so doped or so heated isn't calculated."], "caution": "Some of these results are doubtful; see the notes after them.", "structure": {"cell": {"a": 8.571, "b": 4.185, "c": 9.903, "beta": 106.61}, "sites": [["Sn", "2e", 0.0357, 0.25, 0.2821], ["Sn", "2e", 0.2833, 0.25, 0.9641], ["Sn", "2e", 0.5888, 0.25, 0.4051], ["Te", "2e", 0.7488, 0.25, 0.7776], ["Se", "2e", 0.1882, 0.25, 0.5662], ["S", "2e", 0.5789, 0.25, 0.137]], "relaxed_in": "r²SCAN+rVV10", "starting_structure": "a calculated one from the Alexandria database"}, "values": {"net_doping_per_cm3": [1e+18, 1e+19, 1e+20, 1e+21], "seebeck_coefficient_microvolt_per_K": {"300 K": [450, 261, 109, 33], "600 K": [99, 355, 190, 63], "900 K": [-103, 108, 238, 94]}, "seebeck_coefficient_with_scattering_by_density_of_states_microvolt_per_K": {"300 K": [360, 170, 36, 16], "600 K": [-235, 216, 104, 24], "900 K": [-230, -177, 123, 39]}, "seebeck_coefficient_by_axis_microvolt_per_K": {"best conducting": {"300 K": [446, 256, 107, 37], "600 K": [252, 362, 192, 68], "900 K": [29, 226, 245, 96]}, "second": {"300 K": [447, 258, 103, 21], "600 K": [67, 342, 176, 52], "900 K": [-133, 70, 221, 84]}, "third": {"300 K": [530, 334, 143, 38], "600 K": [-227, 347, 218, 63], "900 K": [-260, -135, 242, 105]}}, "conductivity_over_relaxation_time_1e18_per_ohm_m_s": {"300 K": [0.093, 0.89, 6.5, 29], "600 K": [0.15, 0.59, 4.9, 28], "900 K": [0.89, 0.86, 4.0, 26]}, "conductivity_over_relaxation_time_by_axis_1e18_per_ohm_m_s": {"best conducting": {"300 K": [0.18, 1.7, 12, 56], "600 K": [0.22, 1.1, 9.0, 53], "900 K": [1.1, 1.3, 7.3, 49]}, "second": {"300 K": [0.09, 0.86, 6.2, 20], "600 K": [0.14, 0.53, 4.4, 20], "900 K": [0.86, 0.78, 3.3, 19]}, "third": {"300 K": [0.015, 0.15, 1.7, 11], "600 K": [0.089, 0.16, 1.5, 10], "900 K": [0.74, 0.5, 1.3, 9.4]}}, "undoped_seebeck_coefficient_microvolt_per_K": {"300 K": -116, "600 K": -129, "900 K": -124}, "undoped_seebeck_coefficient_with_scattering_by_density_of_states_microvolt_per_K": {"300 K": -471, "600 K": -310, "900 K": -230}, "undoped_seebeck_coefficient_by_axis_microvolt_per_K": {"best conducting": {"300 K": 159, "600 K": 31, "900 K": 1}, "second": {"300 K": -143, "600 K": -156, "900 K": -153}, "third": {"300 K": -604, "600 K": -339, "900 K": -265}}, "undoped_conductivity_over_relaxation_time_1e18_per_ohm_m_s": {"300 K": 0.0016, "600 K": 0.16, "900 K": 0.93}, "undoped_conductivity_over_relaxation_time_by_axis_1e18_per_ohm_m_s": {"best conducting": {"300 K": 0.0022, "600 K": 0.19, "900 K": 1.1}, "second": {"300 K": 0.0017, "600 K": 0.16, "900 K": 0.89}, "third": {"300 K": 0.0011, "600 K": 0.13, "900 K": 0.79}}, "undoped_carriers_of_each_sign_per_cm3": {"300 K": 6900000000000000.0, "600 K": 8.4e+17, "900 K": 5.8e+18}, "fermi_level_below_the_valence_band_top_eV": {"300 K": [-0.07, -0.01, 0.08, 0.26], "600 K": [-0.2, -0.1, 0.04, 0.25], "900 K": [-0.25, -0.19, -0.02, 0.23]}, "conductivity_mass_in_electron_masses": {"300 K": [0.3, 0.32, 0.43, 0.97], "600 K": [0.48, 0.49, 0.57, 1.0], "900 K": [0.66, 0.67, 0.72, 1.1]}, "seebeck_mass_in_electron_masses": {"300 K": [0.72, 0.74, 0.86, 1.1], "600 K": [0.89, 0.9, 0.95, 1.1], "900 K": [0.99, 0.99, 1.0, 1.1]}, "highest_power_factor_over_relaxation_time_1e10_W_per_m_K2_s": {"300 K": 8.3, "600 K": 18, "900 K": 28}, "doping_at_that_power_factor_per_cm3": {"300 K": 5e+19, "600 K": 2e+20, "900 K": 3e+20}, "seebeck_coefficient_at_that_power_factor_microvolt_per_K": {"300 K": 148, "600 K": 159, "900 K": 159}, "gap_of_these_bands_eV": 0.36}, "ground_state": {"method": "r²SCAN+rVV10", "program": "dft", "energy_above_hull_meV_per_atom": 41, "magnetic_order": "none"}, "notes_on_the_results": {"notes": ["The undoped crystal's own electrons and holes change the coefficient by 10 μV/K or more up to 10¹⁹ per cm³ at 600 K and up to 10¹⁹ at 900 K, and the second set's often at heavier doping and lower temperature too. Those values, of which some even have their sign reversed, hang on the gap, and on giving electrons and holes the same relaxation time. r²SCAN usually makes a gap too narrow. HSE06 gives these bands a gap of 0.54 eV.", "The bands have a gap of 0.36 eV, against a gap of 0.39 eV without spin–orbit coupling.", "Within 0.3 eV of their top, the valence bands have maxima at Γ (one valley), at a point near k = (0.29, 0, −0.54) (2 valleys, 0.04 eV lower), at the zone-boundary point k = (0, 0, 0.5) (one valley, 0.15 eV lower) and at Γ (one valley, 0.16 eV lower). Here k is in the reciprocal axes of the conventional cell. Valleys with a barrier of under 15 meV between them count as one. Where two bands cross, the interpolation can make the crossing look like a valley.", "The sums count the calculated bands' states within 1.2 eV of the band edges, with BoltzTraP2's limit on the Fermi function's argument (fd._FD_XMAX) set to 60. For the second set, our script finds the mean squared velocity at each energy in bins of 0.005 meV, on up to eight randomly shifted k-meshes.", "BoltzTraP2 interpolated the bands from 981 k-points that symmetry leaves distinct, and misses further points near the edges by about 1 meV. The crystal's lattice planes lie up to 9.5 Å apart, so each k-point near a band edge was put on a line of 12 across the zone, at right angles to those planes. As a check, the sums were repeated with lines of half as many, and with a Fourier series that is smoother from one line to the next, each time with other random shifts. That changes the given tables of Seebeck coefficients and conductivities by 2% or less, with a coefficient's size taken as at least 86 μV/K and at most 500.", "The remaining notes are on the crystal's structure and ground state.", "In r²SCAN+rVV10, a gap as narrow as this crystal's is often half the real one, or less."]}, "run_times": {"this_property": ["r²SCAN single point, 2 runs (12 atoms): 10 s (30 k-points) and 18 s (120 k-points) on 4 vCPUs (AMD EPYC).", "r²SCAN single point with band energies (12 atoms, 72 k-points, bands at 137 k-points): 17 s on 16 vCPUs (AMD EPYC).", "r²SCAN single point with band energies, 2 runs (12 atoms, 72 k-points): 19 s (bands at 24 k-points) and 19 s (bands at 8 k-points) on 4 vCPUs (AMD EPYC).", "r²SCAN+SOC single point with band energies, 4 runs (12 atoms, 60 k-points): from 44 s (bands at 39 k-points) to 2.2 min (bands at 171 k-points) on 16 vCPUs (Intel Xeon), summing to 5.6 min.", "r²SCAN+SOC single point with band energies, 3 runs (12 atoms, 60 k-points): from 3.0 min to 4.7 min (both of those: bands at 199 k-points) on 16 vCPUs (Intel Xeon), summing to 11 min.", "BoltzTraP2, band interpolation and Boltzmann transport, 3 runs (12 atoms, 10 bands): from 23 s to 38 s (both of those: 981 irreducible k-points) on 4 vCPUs (Intel Xeon), summing to 96 s.", "BoltzTraP2, band interpolation and search for valleys (12 atoms, 10 bands, 389 irreducible k-points): 10 s on 4 vCPUs (AMD EPYC).", "Together these used 4.7 vCPU-hours."]}}